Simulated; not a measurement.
{"material": "amorphous Zr₅₁Hf₄₉ oxynitride with 34% N", "family": "amorphous high-κ oxides", "design": {"base": "Hf", "second": "Zr", "second_percent": 51, "third": null, "third_percent": 0, "fourth": null, "fourth_percent": 0, "nitrogen": 34}, "nominal_atomic_percent": {"Hf": 18.09, "N": 21.45, "O": 41.64, "Zr": 18.82}, "method": "The learned potential PET-MAD-S 1.6 cooled 6 melts of about 102 atoms (starting temperature 4400 to 4500 K) at 96 to 300 K/ps, with its pressure corrected to DFT's, to 45% of their starting temperature, and then to 300 K in a few ps. r²SCAN+rVV10 then relaxed each glass's atoms and volume at 0 K. Springs kept the hot anions from pairing. So fast a quench leaves more disorder than a real glass has, and the composition may really crystallise or unmix. VASP then calculated the cells in r²SCAN+rVV10 at one k-point, without spin. A cell counts as relaxed if no force is over 0.15 eV/Å. A learned potential proposes how the ions follow a strain or a field, and directions in which it slides are pinned. That can leave one cell's modulus a fifth too high. The moduli are Voigt's averages, an upper bound. Neighbours are counted within 1.32 times the cation's usual distance to its three nearest anions, and their means are over the cations. The mean bond length averages each kind of bond's median. The formation energy is from the elements' crystals and molecules, whose runs had their own cutoff and k-meshes, with no correction. The electrons' responses are plain r²SCAN's. The spectrum is of independent electrons on a finer mesh, with the empty bands raised by HSE06's shift. Tauc's line is fitted where α is 30,000 to 200,000 per cm, and no gap is given where it ends well below the cells' lowest transitions. The index is at 633 nm, from ε∞ in a finite field, with that spectrum's dispersion.", "check_against_measurements": {"summary": "Against measurements on dense films and bulk glasses of oxides and oxynitrides, this method's mean error, and its root-mean-square error in a change, were: density 1% low and 5% (45 cases); Young's modulus 18% low and 21% (29 cases); index 1% high and 3% (34 cases); dielectric constant κ 3% low and 37% (76 cases); Tauc gap 13% low and 23% (31 cases, and 1 with no value). Over amorphous materials of all sorts, they were 1% high and 2% for 50 bond lengths, and 1% high and 13% for 53 coordination numbers. No formation energy or thermal conductivity was compared.", "properties": {"density": {"bar": "met", "least_change_taken_as_resolved": "12%"}, "Young's modulus": {"bar": "missed, with an error in a change of 21% (23% among films), against a bar of 11% and 64% for predicting no change", "least_change_taken_as_resolved": "26%"}, "refractive index": {"bar": "missed, with an error in a change of 4.1% among films, against a bar of 3.5% and 19% for predicting no change", "least_change_taken_as_resolved": "7%"}, "dielectric constant κ": {"bar": "missed, with an error in a change of 37% (45% among films), against a bar of 15% and 90% for predicting no change", "least_change_taken_as_resolved": "57%"}, "Tauc gap": {"bar": "missed, with an error in a change of 23%, against a bar of 9% and 39% for predicting no change", "least_change_taken_as_resolved": "26%"}, "mean bond length": {"bar": "missed, with an error in a change of 2.7% among films, against a bar of 2% and 22% for predicting no change", "least_change_taken_as_resolved": "4%"}, "mean coordination number": {"bar": "missed, with an error in a change of 13% (15% among films), against a bar of 10% and 69% for predicting no change", "least_change_taken_as_resolved": "17%"}}}, "known_limit": "In the comparison with measurements, five of nine films with much La or Zr had a calculated κ of 1.6 to 1.8 times the measured one, though two of LaLuO₃ had a third too little. So a rise in κ that comes from adding either may not be real.", "density_g_per_cm3": {"mean": 7.81, "standard_error": 0.059, "cells": 6}, "youngs_modulus_gpa": {"mean": 161.804, "standard_error": 5.569, "cells": 6}, "refractive_index": {"mean": 2.448, "standard_error": 0.002, "cells": 4}, "static_dielectric_constant": {"mean": 27.525, "standard_error": 0.659, "cells": 4}, "tauc_gap_ev": {"mean": 3.38, "standard_error": 0.049, "cells": 4}, "mean_coordination": {"mean": 6.167, "standard_error": 0.046, "cells": 6}, "mean_bond_length_angstrom": {"mean": 2.143, "standard_error": 0.004, "cells": 6}, "formation_energy_ev_per_atom": {"mean": -2.98, "standard_error": 0.01, "cells": 6}, "reuss_lower_bound_on_youngs_modulus_gpa": 150.421, "neighbours": {"Hf": {"N": {"number": 2.351, "median_distance_angstrom": 2.141}, "O": {"number": 3.766, "median_distance_angstrom": 2.121}}, "N": {"Hf": {"number": 1.977, "median_distance_angstrom": 2.141}, "Zr": {"number": 2.008, "median_distance_angstrom": 2.163}}, "O": {"Hf": {"number": 1.633, "median_distance_angstrom": 2.121}, "Zr": {"number": 1.781, "median_distance_angstrom": 2.153}}, "Zr": {"N": {"number": 2.284, "median_distance_angstrom": 2.163}, "O": {"number": 3.931, "median_distance_angstrom": 2.153}}}, "spectrum": {"note": "Near and below the gap it includes the defect states that so fast a quench leaves.", "photon_energy_ev": [2.4, 2.9, 3.4, 3.9, 4.4, 4.9, 5.4, 5.9, 6.4], "epsilon_2": [0.0, 0.004, 0.064, 0.54, 1.776, 3.152, 4.51, 5.483, 6.065]}, "notes_on_the_results": {"remarks": ["1 of the 6 melts showed Bragg peaks at first, and ended amorphous only when cooled again, faster.", "HSE06's highest filled and lowest empty levels at Γ, which may be a defect's, lie 3.30, 2.93, 3.48, 3.59 eV apart in the cells. It puts the six levels on each side of the gap 0.84 eV further apart, on average, than r²SCAN does.", "Tauc's line is fitted to the cells' mean r²SCAN spectrum of independent electrons, raised by that much, where α is 30,000 to 200,000 cm⁻¹. α first reaches 10,000 cm⁻¹ at 3.60 eV and 100,000 cm⁻¹ at 4.30 eV.", "The cells' own indices are 2.447, 2.442, 2.454, 2.448, and those cells' mean density is 7.796 g/cm³."]}, "run_times": ["melt and quench on the learned potential PET-MAD-S 1.6 (with VASP's single points, to correct its pressure), 6 runs (100 to 103 atoms): 7,999 to 10,349 s each on 4 vCPUs (AMD EPYC).", "r²SCAN+rVV10 relaxation in VASP, 6 runs (100 to 103 atoms): 261 to 1,114 s each on 16 vCPUs (AMD EPYC, Intel Xeon).", "r²SCAN response to a field in VASP, 4 runs (100 to 103 atoms): 880 to 1,210 s each on 16 vCPUs (AMD EPYC, Intel Xeon).", "r²SCAN+rVV10 force constants in VASP, 4 runs (100 to 103 atoms): 297 to 1,273 s each on 16 vCPUs (AMD EPYC, Intel Xeon).", "r²SCAN+rVV10 elastic constants in VASP, 6 runs (100 to 103 atoms): 571 to 1,636 s each on 16 vCPUs (AMD EPYC, Intel Xeon).", "HSE06 levels in VASP, 4 runs (100 to 103 atoms): 166 to 353 s each on 16 vCPUs (AMD EPYC, Intel Xeon).", "r²SCAN optical spectrum in VASP, 4 runs (100 to 103 atoms): 492 to 843 s each on 16 vCPUs (AMD EPYC, Intel Xeon)."]}